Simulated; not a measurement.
{"formula": "LuAgAu3", "space_group": "I4/m", "property": "random alloy", "of": {"alloy": "Lu(Ag1-xAux)4", "x": 0.75}, "method": {"name": "r²SCAN on a special quasirandom cell of 60 atoms, at 0 K and without the entropy of mixing", "program": "The DFT code, and icet 4.0 for the arrangement", "known_error": "We have no test on such alloys, and in our tests on eight alloys of two metals, the mixing energy missed the measured or fitted one by 17 meV per atom on average, and by 48 in Cu–Au."}, "notes": ["Neither end member was found to have moments, and the cell was calculated without spin.", "The distances are means over each shared site's 12 nearest atoms.", "The formation energy is relative to hcp Lu (ferromagnetic in r²SCAN, unlike the real metal; the moments lower that metal by about 25 meV per Lu atom), fcc Au and fcc Ag."], "structure": {"cell": {"a": 6.694, "c": 4.144}, "sites": [["Lu", "2a", 0, 0, 0], [{"Ag": 0.25, "Au": 0.75}, "8h", 0.1993, 0.4002, 0]], "relaxed_in": "r²SCAN", "starting_structure": "one between the relaxed LuAg4 and LuAu4, both begun in the structure of LuAg4, which is a measured one from the Crystallography Open Database"}, "values": {"mixing_energy_meV_per_atom": -33.6, "interaction_parameter_eV_per_shared_site": -0.224, "formation_energy_eV_per_atom": -0.547, "density_g_per_cm3": 15.63, "volume_Å3_per_atom": 18.57, "volume_above_vegards_law_percent": 0.0, "mean_nearest_neighbour_distances_Å": {"Lu–Ag": 3.02, "Lu–Au": 2.96, "Ag–Ag": 2.94, "Ag–Au": 2.95, "Au–Au": 2.99}}, "ground_state": {"method": "r²SCAN", "program": "dft", "energy_above_hull_meV_per_atom": 46}, "notes_on_the_results": {"notes": ["Among measured and predicted phases the hull is of LuAu3 (Pmmn), Ag3Au (Pm-3m) and LuAu2 (I4/mmm), and lies 80 meV per atom below the end members in this structure, from which the mixing energy is taken.", "The mixing energy takes the end members on the cell's own k-points, and would be −33.1 meV per atom with them on their usual meshes. In our tests on small cells of metals, the k-points left errors of up to 4 meV per atom in the mixing energy.", "The structure is the supercell's average, in LuAg4's symmetry, and the atoms lie up to 0.10 Å from its sites. A learned potential took the relaxation's first steps, and DFT finished it."]}, "run_times": {"this_property": ["r²SCAN single point, 7 runs: from 8 s (5 atoms, 96 k-points, spin-polarised) to 20 s (10 atoms, 180 k-points, spin-polarised, light settings) on 4 vCPUs (AMD EPYC), summing to 87 s.", "r²SCAN single point, 2 runs (10 atoms, 180 k-points, spin-polarised, light settings): 10 to 16 s each on 16 vCPUs (AMD EPYC).", "r²SCAN relaxation (5 atoms, 384 k-points, 6 steps): 17 s on 4 vCPUs (AMD EPYC).", "r²SCAN single point with band energies (5 atoms, 500 k-points, bands at 366 k-points): 26 s on 4 vCPUs (AMD EPYC).", "The learned potential PET-MAD, first guess at the structure, which DFT may not use (5 atoms): 10 s on 4 vCPUs (Intel Xeon).", "r²SCAN single point, 6 runs (5 atoms): from 7 s (360 k-points, light settings) to 19 s (1,215 k-points) on 4 vCPUs (Intel Xeon), summing to 68 s.", "r²SCAN single point, 3 runs: from 22 s (5 atoms, 1,152 k-points) to 9.1 min (60 atoms, 96 k-points) on 16 vCPUs (Intel Xeon), summing to 11 min.", "r²SCAN relaxation, 2 runs (5 atoms): 12 s (180 k-points, 5 steps) and 17 s (384 k-points, 6 steps) on 4 vCPUs (Intel Xeon).", "r²SCAN relaxation (60 atoms, 48 k-points, 4 steps): 9.7 min on 16 vCPUs (Intel Xeon).", "r²SCAN single point with band energies (5 atoms, 500 k-points, bands at 366 k-points): 24 s on 4 vCPUs (Intel Xeon).", "The learned potential PET-MAD, relaxations of the shaken end members, with the choice of their supercell (60 atoms): 19 s on 4 vCPUs (Intel Xeon).", "icet and the learned potential PET-MAD, search for a special quasirandom structure, and its relaxation to start DFT from (60 atoms): 31 s on 4 vCPUs (Intel Xeon).", "Together these used 5.9 vCPU-hours.", "Its runs, timed or not, include those on its pure end members."]}}